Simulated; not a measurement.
{"formula": "IrPdSi2", "space_group": "Pmc2_1", "property": "Mössbauer parameters", "of": {"nucleus": "193Ir"}, "method": {"name": "r²SCAN", "program": "dft", "known_error": "These runs use's own PAW data, which differ from the ground state's."}, "notes": ["Spin–orbit coupling is left out, which can move the gradients at and beside Ir. In our tests it moved some heavy elements' by next to nothing, and Bi's in Bi₂Se₃ by over half."], "structure": {"cell": {"a": 3.476, "b": 6.106, "c": 5.468}, "sites": [["Ir", "2a", 0, 0.0511, 0], ["Pd", "2b", 0.5, 0.4475, -0.0009], ["Si", "2a", 0, 0.3164, 0.3233], ["Si", "2b", 0.5, 0.1648, 0.6825]], "relaxed_in": "r²SCAN", "starting_structure": "a calculated one from the Open Quantum Materials Database"}, "values": {"sites": {"Ir": {"isomer_shift_mm_per_s": -0.16, "quadrupole_splitting_mm_per_s": 2.12, "Vzz_1e21_V_per_m2": 13.7, "asymmetry": 0.14, "Vzz_axis": "along a"}}}, "ground_state": {"method": "r²SCAN", "program": "dft", "energy_above_hull_meV_per_atom": 21, "magnetic_order": "none"}, "notes_on_the_results": {"notes": ["The parameters are for atoms at rest. Velocities are for the γ ray of 73 keV. The splitting has the sign of eQVzz, for the ground level's tabulated quadrupole moment Q of +751 mb (Stone, IAEA, INDC(NDS)-0833, 2021).", "By Löwdin's projections in the DFT code, Ir's d orbitals hold 8.12 electrons, and dxy + dx²−y² − (dxz + dyz)/2 − dz² is −0.14, with z along the axis of Vzz. These counts move charge from anions to cations, so they compare only between sites with like neighbours, and to about 0.03 electron. A positive imbalance makes Vzz more positive, but uneven p orbitals, which aren't counted, often outweigh it.", "The isomer shift is against Ir metal, from the density at the nucleus by a straight line that is fitted to the measured shifts of 7 sites. So few sites make the known error itself unsure, and five of them are complex ions, which we calculated in salts of our own choice."]}, "run_times": {"this_property": ["r²SCAN single point with electric field gradients (8 atoms, 3,366 k-points): 4.1 min on 4 vCPUs (Intel Xeon).", "r²SCAN single point with electric field gradients on a coarser k-mesh as a check (8 atoms, 1,584 k-points): 45 s on 4 vCPUs (Intel Xeon).", "r²SCAN single point (8 atoms, 756 k-points): 30 s on 4 vCPUs (AMD EPYC).", "Together these used 21 vCPU-minutes."]}}